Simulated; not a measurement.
{"material": "amorphous Ta₀.₆Ge₀.₄O₂.₃ on Ge", "family": "amorphous insulators on silicon, germanium and other cubic channels", "design": {"channel": "Ge", "host": "Ta", "guest": "Ge", "share": 0.4, "nitrogen": 0}, "what": "one cell of amorphous Ta₀.₆Ge₀.₄O₂.₃", "formula": "Ta18Ge12O69", "method": "Quenched from the melt with the learned potential PET-MAD, which also gave the vibrations, and relaxed with its cell in r²SCAN (our DFT code). The gap with vibrations is from one snapshot, so its difference from the gap at rest is noisy. A gap is at Γ. It passes over one filled level for every 20 anions, and up to as many empty ones that are spread over fewer than ten atoms. The optical permittivity is from r²SCAN in VASP.", "check_against_measurements": {"summary": "This method failed its check, against internal photoemission from one group on 12 channels and photoemission from seven groups on silicon. Between channels, a change in the insulator's conduction edge over the channel's valence edge was 0.68 eV off (root mean square), where 0.5 was allowed and predicting no change gives 0.70. A change of insulator was 0.69 eV off for electrons, against 0.64, and 0.87 for holes, against 0.92. Without silica, both were about twice as far off as predicting no change. Against internal photoemission, the conduction edges of insulators other than silica lay 0.5 eV too low on silicon, on average, and 0.5 eV too high on germanium. Barriers for holes were 0.7 eV too high on average, and Al₂O₃'s and HfO₂'s on silicon 0.9 to 2.3 eV too high. Nine of the alloy channels weren't compared, SiGe among them. The channel's gap, which the barrier for electrons subtracts, is unchecked, as are the density, the permittivity and the bonds.", "properties": {}}, "caveats": ["By our own rule, a cell is partly crystallised if its cations' strongest Bragg peak is over half a perfect crystal's. Glassy ones have 0.15 to 0.4 of it, and some lie between.", "The hybrid's gaps of these glasses can miss those of real films by about 2 eV either way. Silica's is 9.9 eV against a measured 8.9 (Afanas'ev and Stesmans, 2000)."], "quench_ps": 14.1, "partly_crystallised": false, "density_g_cm3": 5.626, "optical_permittivity_zz": 3.337, "gap_ev": {"r2scan": 3.804, "hse06": 4.89, "dielectric_dependent_pbe0": 6.137, "dielectric_dependent_pbe0_with_vibrations": 6.157}, "cations": {"Ge": {"anions_around": 4.083, "median_bond_angstrom": 1.753}, "Ta": {"anions_around": 5.389, "median_bond_angstrom": 1.936}}, "largest_force_left_ev_angstrom": 0.049, "structure_from_learned_potential": {"lattice_angstrom": [[11.62, 0.0, 0.0], [0.0, 11.62, 0.0], [0.0, 0.0, 11.62]], "sites_fractional": [["O", 0.1896, 0.1259, 0.6607], ["O", 0.2132, 0.5443, 0.171], ["O", 0.406, 0.9889, 0.7615], ["Ge", 0.9646, 0.5429, 0.8247], ["Ge", 0.8377, 0.4512, 0.1783], ["O", 0.7715, 0.4001, 0.3016], ["Ta", 0.773, 0.3762, 0.4641], ["Ge", 0.872, 0.0112, 0.3158], ["O", 0.6339, 0.6181, 0.6582], ["O", 0.223, 0.1143, 0.8995], ["Ta", 0.6105, 0.7618, 0.3617], ["O", 0.6518, 0.8321, 0.2177], ["O", 0.6791, 0.0275, 0.0458], ["Ge", 0.3049, 0.6553, 0.1155], ["O", 0.5345, 0.3961, 0.9683], ["O", 0.0965, 0.2413, 0.0585], ["O", 0.9405, 0.1451, 0.3021], ["O", 0.9064, 0.1102, 0.0001], ["O", 0.403, 0.7268, 0.8176], ["O", 0.3169, 0.7754, 0.2114], ["Ta", 0.2419, 0.9225, 0.2148], ["Ta", 0.249, 0.6319, 0.7971], ["O", 0.5418, 0.4239, 0.1871], ["O", 0.8309, 0.9701, 0.8336], ["O", 0.9428, 0.4296, 0.9151], ["O", 0.029, 0.2319, 0.8251], ["O", 0.4129, 0.4803, 0.5441], ["O", 0.253, 0.3268, 0.7883], ["Ta", 0.7654, 0.0905, 0.9192], ["O", 0.3408, 0.9992, 0.5383], ["Ta", 0.7873, 0.6487, 0.6059], ["O", 0.7849, 0.8102, 0.0199], ["Ge", 0.5283, 0.4902, 0.3185], ["O", 0.906, 0.7703, 0.6069], ["Ge", 0.4097, 0.875, 0.8621], ["Ta", 0.4327, 0.8591, 0.5298], ["Ta", 0.5086, 0.111, 0.7196], ["O", 0.9449, 0.9072, 0.3959], ["O", 0.9609, 0.5351, 0.2326], ["Ta", 0.1107, 0.5009, 0.283], ["O", 0.0218, 0.8795, 0.9247], ["O", 0.4842, 0.6941, 0.4622], ["Ta", 0.1836, 0.0369, 0.5247], ["Ta", 0.8735, 0.8179, 0.8889], ["Ge", 0.7128, 0.0706, 0.5091], ["Ta", 0.333, 0.608, 0.4818], ["O", 0.1088, 0.5503, 0.7896], ["O", 0.73, 0.0142, 0.3685], ["O", 0.0718, 0.9396, 0.5841], ["O", 0.5928, 0.4145, 0.4334], ["O", 0.3061, 0.9027, 0.9704], ["O", 0.9376, 0.3362, 0.4648], ["O", 0.511, 0.8946, 0.3926], ["O", 0.1059, 0.3421, 0.2978], ["O", 0.3855, 0.5361, 0.3352], ["O", 0.3265, 0.5178, 0.8896], ["Ta", 0.2376, 0.1778, 0.0444], ["Ge", 0.9287, 0.9033, 0.5459], ["O", 0.6124, 0.6148, 0.2934], ["O", 0.7893, 0.2519, 0.8969], ["Ta", 0.9408, 0.271, 0.9651], ["O", 0.4956, 0.2426, 0.6102], ["O", 0.8358, 0.0169, 0.5836], ["O", 0.8092, 0.5419, 0.4888], ["O", 0.2966, 0.774, 0.5021], ["O", 0.4932, 0.4311, 0.7553], ["O", 0.8959, 0.3317, 0.1142], ["O", 0.5587, 0.8579, 0.8868], ["O", 0.1862, 0.7842, 0.8082], ["O", 0.8747, 0.5543, 0.7055], ["O", 0.5855, 0.0363, 0.5792], ["O", 0.7209, 0.7588, 0.4732], ["O", 0.4452, 0.2132, 0.8276], ["O", 0.2123, 0.691, 0.0004], ["O", 0.1745, 0.5701, 0.4122], ["O", 0.2783, 0.6084, 0.6431], ["O", 0.7016, 0.3893, 0.6163], ["Ge", 0.1686, 0.2045, 0.7853], ["Ta", 0.5902, 0.7198, 0.7904], ["O", 0.7361, 0.2158, 0.479], ["O", 0.2915, 0.0694, 0.1599], ["O", 0.4443, 0.616, 0.0874], ["O", 0.9357, 0.669, 0.8993], ["Ta", 0.539, 0.3955, 0.6063], ["O", 0.1295, 0.888, 0.1133], ["Ta", 0.5774, 0.5192, 0.0526], ["Ge", 0.7341, 0.9093, 0.1222], ["O", 0.3342, 0.2995, 0.0237], ["Ge", 0.0195, 0.2444, 0.3806], ["O", 0.6019, 0.6154, 0.912], ["O", 0.7399, 0.524, 0.091], ["O", 0.1905, 0.9577, 0.3596], ["O", 0.6425, 0.1018, 0.7995], ["Ge", 0.1639, 0.8339, 0.9542], ["O", 0.8649, 0.953, 0.1806], ["O", 0.52, 0.8144, 0.6543], ["O", 0.7516, 0.7594, 0.7775], ["Ta", 0.3937, 0.368, 0.8716], ["O", 0.1294, 0.1681, 0.4465]]}, "structure_after_r2scan": {"lattice_angstrom": [[11.328, -0.081, -0.203], [-0.081, 11.602, 0.084], [-0.203, 0.084, 11.756]], "sites_fractional": [["O", 0.188, 0.1203, 0.6676], ["O", 0.2119, 0.5442, 0.1692], ["O", 0.4037, 0.9806, 0.7654], ["Ge", 0.967, 0.5443, 0.8282], ["Ge", 0.8354, 0.4462, 0.1827], ["O", 0.7704, 0.3907, 0.3033], ["Ta", 0.7674, 0.3701, 0.4656], ["Ge", 0.868, 0.0135, 0.3172], ["O", 0.6337, 0.616, 0.6565], ["O", 0.2175, 0.1029, 0.9046], ["Ta", 0.6118, 0.7662, 0.3567], ["O", 0.6482, 0.8325, 0.2098], ["O", 0.669, 0.0248, 0.0363], ["Ge", 0.3075, 0.6584, 0.1227], ["O", 0.5336, 0.3915, 0.9653], ["O", 0.098, 0.2335, 0.0614], ["O", 0.9338, 0.1508, 0.31], ["O", 0.8974, 0.1078, 0.003], ["O", 0.4124, 0.7267, 0.824], ["O", 0.3251, 0.7739, 0.2205], ["Ta", 0.2565, 0.9259, 0.2254], ["Ta", 0.2541, 0.6399, 0.7919], ["O", 0.5296, 0.4285, 0.1845], ["O", 0.8272, 0.9693, 0.8359], ["O", 0.9564, 0.4271, 0.9165], ["O", 0.0166, 0.2183, 0.8286], ["O", 0.4021, 0.4846, 0.5384], ["O", 0.2368, 0.3232, 0.7942], ["Ta", 0.7564, 0.0893, 0.9127], ["O", 0.3536, 0.0143, 0.551], ["Ta", 0.7888, 0.6424, 0.6023], ["O", 0.793, 0.8114, 0.0234], ["Ge", 0.5213, 0.4933, 0.3145], ["O", 0.9144, 0.761, 0.6039], ["Ge", 0.4233, 0.8734, 0.8699], ["Ta", 0.4452, 0.8733, 0.5288], ["Ta", 0.4926, 0.1087, 0.7085], ["O", 0.9443, 0.9065, 0.3944], ["O", 0.9571, 0.5367, 0.235], ["Ta", 0.1122, 0.5066, 0.2847], ["O", 0.0307, 0.8851, 0.9275], ["O", 0.4877, 0.7005, 0.461], ["Ta", 0.1883, 0.0371, 0.5287], ["Ta", 0.8788, 0.8196, 0.893], ["Ge", 0.7092, 0.062, 0.5078], ["Ta", 0.3335, 0.6227, 0.4794], ["O", 0.1089, 0.5597, 0.7815], ["O", 0.7234, 0.0105, 0.3679], ["O", 0.0766, 0.9342, 0.5825], ["O", 0.5836, 0.4102, 0.4282], ["O", 0.3252, 0.9004, 0.9798], ["O", 0.9357, 0.3328, 0.4761], ["O", 0.507, 0.897, 0.3823], ["O", 0.1043, 0.3478, 0.3093], ["O", 0.3796, 0.5473, 0.3328], ["O", 0.329, 0.5172, 0.8811], ["Ta", 0.2412, 0.169, 0.0465], ["Ge", 0.9298, 0.8954, 0.5421], ["O", 0.6138, 0.6163, 0.2987], ["O", 0.783, 0.2527, 0.8953], ["Ta", 0.9386, 0.2686, 0.9683], ["O", 0.48, 0.2386, 0.5958], ["O", 0.8349, 0.0053, 0.5828], ["O", 0.8072, 0.5373, 0.4876], ["O", 0.3013, 0.792, 0.5013], ["O", 0.4866, 0.4222, 0.7466], ["O", 0.8928, 0.3317, 0.1133], ["O", 0.577, 0.8574, 0.8849], ["O", 0.195, 0.7914, 0.8129], ["O", 0.8714, 0.549, 0.7096], ["O", 0.5773, 0.024, 0.5707], ["O", 0.7238, 0.7628, 0.4723], ["O", 0.434, 0.2095, 0.8134], ["O", 0.2124, 0.6946, 0.0062], ["O", 0.1702, 0.5886, 0.4096], ["O", 0.2861, 0.6247, 0.6407], ["O", 0.6946, 0.3858, 0.6131], ["Ge", 0.1587, 0.1933, 0.7906], ["Ta", 0.5967, 0.717, 0.7872], ["O", 0.729, 0.2091, 0.4837], ["O", 0.3091, 0.0705, 0.1665], ["O", 0.4473, 0.6237, 0.0836], ["O", 0.9407, 0.6691, 0.9029], ["Ta", 0.5276, 0.3916, 0.5986], ["O", 0.1433, 0.8963, 0.118], ["Ta", 0.5731, 0.5176, 0.0478], ["Ge", 0.732, 0.9103, 0.116], ["O", 0.3365, 0.2915, 0.0156], ["Ge", 0.0185, 0.2481, 0.3896], ["O", 0.6056, 0.6106, 0.9086], ["O", 0.7367, 0.524, 0.0963], ["O", 0.1997, 0.9661, 0.3646], ["O", 0.6364, 0.1041, 0.7824], ["Ge", 0.1758, 0.8384, 0.9583], ["O", 0.8613, 0.9629, 0.1811], ["O", 0.5246, 0.8119, 0.6548], ["O", 0.7602, 0.7591, 0.776], ["Ta", 0.3881, 0.3652, 0.866], ["O", 0.1316, 0.17, 0.4544]]}, "run_times": ["r²SCAN and HSE06 on the channel's crystal in our DFT code (8 atoms): 44 s on 16 vCPUs (Intel Xeon).", "melt, quench and vibrations of the glass with PET-MAD, 6 runs (99 atoms): 1,919 to 2,270 s each on 4 vCPUs (AMD EPYC).", "r²SCAN relaxation of the glass in our DFT code, 6 runs (99 atoms): 188 to 647 s each on 16 vCPUs (AMD EPYC, Intel Xeon).", "levels of the glass in our DFT code, once with HSE06 and twice with dielectric-dependent PBE0, 6 runs (99 atoms): 262 to 554 s each on 16 vCPUs (AMD EPYC, Intel Xeon).", "melt and quench of the insulator on the channel with PET-MAD, 10 runs (236 atoms): 739 to 1,341 s each on 16 vCPUs (AMD EPYC, Intel Xeon).", "r²SCAN relaxation of the stack in our DFT code, 10 runs (236 atoms): 302 to 1,204 s each on 16 vCPUs (AMD EPYC, Intel Xeon)."]}